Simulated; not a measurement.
{"formula": "Ba3Se2S", "space_group": "P-3m1", "property": "large polarons", "method": {"name": "r²SCAN+rVV10, by Fröhlich's model and Feynman's solution of it, from the band masses, the Born charges and the vibrations at Γ, with the response to a field in r²SCAN", "program": "dft", "known_error": "In our tests on six simple semiconductors and halides, the electrons' coupling lay within 20% of the value that follows from measurements in five (listed by Devreese, arXiv:cond-mat/0004497) and was half of it in CuCl (whose measured phonon we took from memory), and holes, edges of d or f bands and compounds of Pb, Bi or Po weren't tested."}, "notes": ["Spin–orbit coupling is left out. Where an edge is made of the levels of Se, other than s levels, it can change that carrier's mass severalfold, and the other values change with the mass.", "Masses are in electron masses, at the polar phonons' energy from each band edge, and α is the Fröhlich coupling. The model leaves out short-range forces, which can trap a carrier whatever its α.", "The remaining notes are on the crystal's structure and ground state.", "The gap in r²SCAN+rVV10 is typically 20 to 30% too narrow, by our tests."], "structure": {"cell": {"a": 4.621, "c": 11.323}, "sites": [["Ba", "1a", 0, 0, 0], ["Ba", "2d", "1/3", "2/3", 0.3405], ["Se", "2d", "1/3", "2/3", 0.8298], ["S", "1b", 0, 0, 0.5]], "relaxed_in": "r²SCAN+rVV10", "starting_structure": "a calculated one from the Open Quantum Materials Database"}, "values": {"electron_frohlich_coupling": 2.09, "electron_polaron_binding_meV": 54, "electron_polaron_mass_m_e": 0.66, "hole_frohlich_coupling": 2.77, "hole_polaron_binding_meV": 72, "hole_polaron_mass_m_e": 1.5, "mean_longitudinal_polar_phonon_meV": 25}, "ground_state": {"method": "r²SCAN+rVV10", "program": "dft", "energy_above_hull_meV_per_atom": 4, "magnetic_order": "none"}, "notes_on_the_results": {"notes": ["ε∞ is 4.68 and ε₀ is 12.2, and 1/ε∞ − 1/ε₀, as a mean over directions, is 0.132. The longitudinal polar modes that screen most lie between 18 and 29 meV.", "Electrons, at M: the conductivity mass is 0.42, and α uses ⟨√m⟩² = 0.46. Summed over the polar modes, α is 2.09, and with a mean phonon of 25 meV the length √(ħ/2mω) is 18.2 Å. The polaron is bound by 53.7 meV, and its mass is 0.66. With the band's anisotropy, the coupling is taken to add to the polaron's mass as α = 2.33 would in a round band. By direction and band, the masses run from about 0.31 to 1.2 or more, so one mass stands for them only roughly.", "Holes, at Γ: the conductivity mass is 0.83, and α uses ⟨√m⟩² = 0.81, over 3 bands. Summed over the polar modes, α is 2.77, and with a mean phonon of 25 meV the length √(ħ/2mω) is 13.7 Å. The polaron is bound by 71.8 meV, and its mass is 1.5. The bands' mixing, which is left out, would make the polaron heavier. By direction and band, the masses run from about 0.31 to 1.9 or more, so one mass stands for them only roughly."]}, "run_times": {"this_property": ["r²SCAN+rVV10 finite-difference Γ-point phonons with their ground state (6 atoms, 72 k-points): 17 s on 16 vCPUs (AMD EPYC).", "r²SCAN DFPT permittivity and Born charges with their ground state (6 atoms, 72 k-points, further k-points of its own for the field's response): 31 s on 4 vCPUs (AMD EPYC).", "r²SCAN+rVV10 single point with band energies, 2 runs (6 atoms, 50 k-points): 11 s (bands at 98 k-points) and 12 s (bands at 56 k-points) on 4 vCPUs (AMD EPYC).", "Together these used 8.1 vCPU-minutes."]}}